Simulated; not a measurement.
{"formula": "LiSrPuCl6", "space_group": "P-31c", "property": "relaxed structure and formation energy", "method": {"name": "r²SCAN+rVV10", "program": "dft", "known_error": "On compounds of Pa to Cm in our tests, with or without rVV10, it missed over 50 measured formation enthalpies by 0.07 to 0.08 eV per atom and 147 volumes by 2.2% on average."}, "notes": ["A learned potential took the relaxation's first steps, and DFT finished it. No distortion of lower symmetry was looked for, except any that an order of spins or orbitals brings, so the crystal may be unstable against one.", "The values with spin–orbit coupling rest on a further run, with no atom moved and the spins started along c. All the others leave it out. With Pa to Cm we haven't tested the coupling's effect on the formation energy against measurement, and it can differ much between functionals and between programs.", "The hull is built from a list of measured and predicted phases of these elements, in the same method. Most of those were relaxed by a learned potential and then loosely by DFT, which in a few left the potential's cell as it was.", "In our tests the cohesive energies of Th to Cm missed by up to 1 eV per atom.", "The density takes Pu's mass number as 244.", "Our list of phases has no other structure of this formula, so none was compared.", "A partly filled 5f shell has several states in r²SCAN, and a calculation can end in one that is up to 0.1 eV per atom above the lowest, with another gap and another ranking of the magnetic orders.", "The moments on plutonium are the spins alone, without the orbital moment, which opposes the spin and is usually as large or larger. The real moments on plutonium, and their order, may be quite different, or they may vanish. With five 5f electrons plutonium's real moment is about 1 μB at most, and with six it is zero, so a larger spin here doesn't mean a larger real moment.", "Plutonium has no stable isotope, so this crystal is radioactive.", "With spin–orbit coupling a gap in r²SCAN+rVV10 is usually too narrow, so it needn't be nearer the real one than the gap without.", "r²SCAN+rVV10 can choose the wrong magnetic order, or give one to a crystal that really has none."], "caution": "Some of these results are doubtful; see the notes after them.", "structure": {"cell": {"a": 6.758, "c": 12.477}, "sites": [["Li", "2c", "1/3", "2/3", 0.25], ["Sr", "2b", 0, 0, 0], ["Pu", "2d", "2/3", "1/3", 0.25], ["Cl", "12i", 0.0175, 0.3614, 0.1312]], "relaxed_in": "r²SCAN+rVV10", "before_relaxation": {"source": "a calculated one from the Alexandria database", "space_group": "P-31c", "cell": {"a": 6.852, "c": 12.719}, "sites": [["Li", "2c", "1/3", "2/3", 0.25], ["Sr", "2b", 0, 0, 0], ["Pu", "2d", "2/3", "1/3", 0.25], ["Cl", "12i", 0.0122, 0.3565, 0.1335]]}}, "values": {"formation_energy_eV_per_atom": -2.508, "energy_above_hull_meV_per_atom": 59, "cohesive_energy_eV_per_atom": 4.19, "band_gap_eV": 1.13, "gap_is_direct": true, "least_direct_gap_eV": 1.13, "density_g_per_cm3": 3.71, "volume_Å3_per_atom": 27.42, "magnetic_order": "ferromagnetic", "kind_of_order_is_decided_in_this_method": false, "net_moment_μB_per_formula_unit": 5.0, "formation_energy_with_spin_orbit_eV_per_atom": -2.497, "band_gap_with_spin_orbit_eV": 0.97, "dimensions_of_bonding": 3, "is_polar": false, "nearest_neighbours_Å": {"Li–Cl": 2.57, "Pu–Cl": 2.72, "Sr–Cl": 2.89}, "neighbours": {"Li": "6 Cl at 2.57 Å [LiCl₆ octahedron]", "Sr": "6 Cl at 2.89 Å [SrCl₆ octahedron]", "Pu": "6 Cl at 2.72 Å [PuCl₆ octahedron, angles 82 to 93°]", "Cl": "1 Li at 2.57 Å, 1 Pu at 2.72 Å and 1 Sr at 2.89 Å"}, "shortest_distances_of_other_pairs_Å": {"Li–Pu": 3.9}, "lowest_mixture_of_other_formulas": [{"formula": "PuCl3", "space_group": "P6_3/m", "share_of_atoms": 0.444, "formation_energy_eV_per_atom": -2.514, "structure_is_from": "the Materials Project"}, {"formula": "SrCl2", "space_group": "Pnma", "share_of_atoms": 0.333, "formation_energy_eV_per_atom": -2.932, "structure_is_by_analogy": true}, {"formula": "LiCl", "space_group": "Fm-3m", "share_of_atoms": 0.222, "formation_energy_eV_per_atom": -2.126, "structure_is_from": "the Materials Project"}], "energy_above_that_mixture_meV_per_atom": 59}, "notes_on_the_results": {"notes": ["The lowest orders that were compared lie within 1 meV per magnetic atom of each other, so in this method the crystal would order only below about 10 K, if at all, unless other pairs of spins couple more strongly.", "Through its 6 Cl, Li shares edges with 3 Pu, and corners with 6 Sr. Through its 6 Cl, Sr shares corners with 6 Li and 6 Pu. Through its 6 Cl, Pu shares edges with 3 Li, and corners with 6 Sr.", "The formation energy is relative to bcc Li, fcc Sr (ferromagnetic in r²SCAN+rVV10, unlike the real metal; the moments lower that metal by about 8 meV per Sr atom), distorted δ-Pu (not its usual form, antiferromagnetic in r²SCAN+rVV10, unlike the real metal) and Cl₂ molecules.", "The SrCl₂ in the mixture lies 9 meV per atom below a measured form, which is in space group Fm-3m (COD 1541509).", "The magnetic order is undecided, since the lowest states are too close to rank with confidence.", "A distortion to a lower symmetry strains the crystal by up to 0.5% and shifts atoms by up to 0.01 Å, which is averaged out in the structure that is given. Before that averaging, Pu has 6 Cl (2 at 2.71, 2 at 2.72 and 2 at 2.74 Å).", "The band gap is direct, at M. Both edges of the gap belong to the majority spin. The valence bands are as high at L, to within 0.01 eV. r²SCAN puts the filled 5f levels of plutonium too high and the empty ones too low, so the real gap may be much wider than r²SCAN's, as it was by 1.5 to 2 eV in our tests of three dioxides."]}, "run_times": {"relaxation_and_ground_state": ["The learned potential PET-OMat, first guess at the structure, which DFT may not use (18 atoms): 12 s on 4 vCPUs (Intel Xeon).", "r²SCAN+rVV10 single point (18 atoms, 32 k-points, spin-polarised): 2.2 min on 4 vCPUs (Intel Xeon).", "r²SCAN+rVV10 single point, 24 runs (spin-polarised): from 25 s (18 atoms, 96 k-points, light settings) to 6.2 min (36 atoms, 36 k-points, light settings) on 16 vCPUs (Intel Xeon), summing to 57 min.", "r²SCAN+rVV10 relaxation, 3 runs (spin-polarised): from 3.5 min (18 atoms, 75 k-points, 6 steps) to 8.1 min (36 atoms, 12 k-points, 6 steps) on 16 vCPUs (Intel Xeon), summing to 17 min.", "r²SCAN+rVV10 single point with band energies, 3 runs (18 atoms, spin-polarised): from 56 s (18 k-points, bands at 17 k-points) to 1.9 min (96 k-points, bands at 57 k-points) on 16 vCPUs (Intel Xeon), summing to 4.7 min.", "r²SCAN+rVV10+SOC single point with band energies, 2 runs (18 atoms, 18 k-points): 5.2 min (bands at 17 k-points) and 19 min (with a search for the band edges over many further k-points) on 16 vCPUs (Intel Xeon).", "Together these used 27 vCPU-hours."]}}